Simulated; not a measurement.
{"formula": "ZrNbFe4", "space_group": "F-43m", "property": "magnetocrystalline anisotropy and orbital moments", "method": {"name": "r²SCAN with spin–orbit coupling, by second variation with a local stand-in for r²SCAN's exchange–correlation kernel in the spins' response", "program": "dft", "known_error": "We haven't tested its orbital moments against measurements."}, "notes": ["Orbital moments are means over a site's atoms, within atomic spheres, in second variation, and positive where parallel to the atom's spin.", "The finest k-mesh has 432 points, with 59 empty bands and a smearing of 0.1 eV.", "The remaining notes are on the crystal's structure and ground state.", "r²SCAN puts the magnetic metals Cr, Fe and Co too low in energy beside many of their compounds, so one that has been made can seem unstable, most of all where that element is among its competing phases.", "r²SCAN can give a metal moments that are too large, or that the real one lacks, and can choose the wrong order."], "caution": "The crystal's structure or ground state is in some doubt; see the notes after the results.", "structure": {"cell": {"a": 6.999}, "sites": [["Zr", "4a", 0, 0, 0], ["Nb", "4c", 0.25, 0.25, 0.25], ["Fe", "16e", 0.6248, 0.6248, 0.6248]], "relaxed_in": "r²SCAN", "starting_structure": "a calculated one from the Materials Project"}, "values": {"anisotropy_constant_MJ_per_m3": null, "spin_magnetisation_T": 1.03, "orbital_moments_μB": {"spins along a": {"Zr": -0.011, "Nb": -0.01, "Fe": 0.04}}}, "ground_state": {"method": "r²SCAN", "program": "dft", "energy_above_hull_meV_per_atom": 28, "magnetic_order": "ferrimagnetic"}, "repeats": [{"of": "magnetocrystalline anisotropy", "report": ["Where the record gives no value, any figure that this repeat has for it isn't a value either.", "The crystal and its order are cubic, so there is no anisotropy of second order to repeat."]}], "notes_on_the_results": {"notes": ["Spin–orbit coupling is added to the collinear state by second variation. In r²SCAN the spin moments within atomic spheres are Zr −0.51, Nb −0.82, Fe 2.49 μB.", "The crystal and its order are cubic, so to second order in the coupling no direction is favoured. The fourth-order constant that is left isn't calculated. In a metal it is usually some hundredths of a MJ/m³, but can be much more where an atom has a large orbital moment.", "The remaining notes are on the crystal's structure and ground state.", "Another structure of this formula, one from the Materials Project in space group P-3m1, lies 16 meV per atom below the crystal."]}, "run_times": {"this_property": ["r²SCAN single point with force-theorem magnetic anisotropy (6 atoms, 432 k-points, spin-polarised): 29 s on 4 vCPUs (AMD EPYC)."]}}